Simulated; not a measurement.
{"formula": "RbAgBiBr6", "space_group": "C2", "property": "magnetic ordering temperature, exchange couplings and magnons", "method": {"name": "r²SCAN+rVV10 fit to collinear orders' energies, with a classical Monte Carlo", "program": "The DFT code and UppASD 6.0.2", "known_error": "Our tests had too few crystals with such spins to give its error."}, "notes": ["The couplings are from the energies of collinear orders, with the relaxed crystal held. 12 runs were made, in cells of up to 36 atoms. The k-meshes have 16 to 36 points.", "The Curie–Weiss temperature is much rougher than an ordering temperature, and can have the wrong sign where couplings compete.", "With the same couplings, quantum spins S would have mean-field and Curie–Weiss temperatures (S + 1)/S times as large as these classical ones.", "The values leave out spin–orbit coupling.", "The remaining notes are on the crystal's structure and ground state.", "Without a U, the gap in r²SCAN+rVV10 of a compound with moments on an open d shell can be several times too narrow.", "r²SCAN+rVV10 can choose the wrong magnetic order, or give one to a crystal that really has none."], "caution": "Some of these results are doubtful; see the notes after them.", "structure": {"cell": {"a": 7.575, "b": 12.142, "c": 7.152, "beta": 94.93}, "sites": [["Rb", "2a", 0, 0, 0], ["Ag", "2b", 0, 0.3201, 0.5], ["Bi", "2b", 0, 0.6626, 0.5], ["Br", "4c", 0.113, 0.4717, 0.7387], ["Br", "4c", 0.1874, 0.7994, 0.755], ["Br", "4c", 0.184, 0.1715, 0.7003]], "relaxed_in": "r²SCAN+rVV10", "starting_structure": "a calculated one from the Alexandria database"}, "values": {"neel_temperature_K": null}, "ground_state": {"method": "r²SCAN+rVV10", "program": "dft", "energy_above_hull_meV_per_atom": 61, "magnetic_order": "antiferromagnetic"}, "notes_on_the_results": {"notes": ["The fit is too poor for any of the figures below to be given as a value. Such a misfit comes from couplings of more than two spins, from orbitals that are filled differently in different orders, or from longer couplings than could be fitted.", "They are fitted to E = −Σ J e·e over pairs of unit vectors, so a positive J favours parallel spins. There are 3 couplings, out to 7.6 Å, which take in those of longer bonds. Of the couplings, 1 is too small to tell from none, and taken as none. The fit misses the energies by 0.35 meV per spin, where those energies span 3.1 meV per spin. The spins are Ag 1.0 μB, as their shares of the net moment when all are parallel. Divalent silver is like divalent copper, for which KCuF₃ came out over four times too warm, and it has hardly been tested here.", "The chief couplings in meV, each with the first atom's number of such neighbours and how their spins lie: Ag–Ag −0.55 (4 at 7.15 Å, opposed), −0.47 (2 at 7.15 Å, opposed).", "All of one atom's couplings add up to: Ag +3.11 meV. In such a sum each counts as positive where it favours this order. In the model, parallel spins lie 3.1 meV per spin above this order, with the structure held.", "In the model this order is stable against every small turn, so no spiral, canting or other order lies lower.", "In a classical Monte Carlo (UppASD) it orders at 8.7 K, against 12 K in mean field. The Curie–Weiss temperature is −12 K for these classical spins.", "Magnons, by UppASD's linear spin-wave theory without anisotropy: their band is 6.2 meV wide, and long waves travel at 4.8 km/s in the fastest direction and 3.0 in the slowest."]}, "run_times": {"this_property": ["r²SCAN+rVV10 single point, 12 runs (spin-polarised): from 15 s (18 atoms, 32 k-points) to 55 s (36 atoms, 16 k-points) on 16 vCPUs (Intel Xeon), summing to 5.2 min.", "UppASD, classical Heisenberg Monte Carlo temperature scan with the model's ground state and spin waves (2 spins and 6 couplings per cell, supercells of some thousands of spins): 20 s on 16 vCPUs (Intel Xeon).", "Together these used 89 vCPU-minutes."]}}